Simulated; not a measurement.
{"formula": "CsBaZnF6", "space_group": "Imma", "property": "Bader charges", "method": {"name": "r²SCAN, with Bader's analysis of the density", "program": "our DFT code", "known_error": "In our tests on over 100 crystals, our DFT code's and VASP's mean charges of an element differed by 0.01 e in the median, and by about 0.3 e at most, in perchlorates, where our DFT code's match a calculation with all the electrons."}, "notes": ["Sites are numbered by element in the order of the structure's list, and are given only where an element's atoms differ by 0.05 e or more.", "A Bader charge is not an oxidation state: in a salt it's usually smaller, and in an alloy it also counts how the atoms share the space.", "Our own script averages the atoms' charges, and gives any maximum of the density on a bond between two like atoms of a non-metal or metalloid to those atoms.", "The remaining notes are on the crystal's structure and ground state.", "By the formula's charges, its anions' p bands have holes, which r²SCAN tends to spread too far. A real crystal would probably trap those, on single anions or between two, and so have a wider gap.", "r²SCAN can choose the wrong magnetic order, or give one to a crystal that really has none."], "values": {"mean_charges_e": {"Cs": 0.94, "Ba": 1.73, "Zn": 1.73, "F": -0.73}, "charges_of_unlike_sites_e": {"F1": -0.82, "F2": -0.86, "F3": -0.68}, "mean_basin_volumes_Å3": {"Cs": 36.7, "Ba": 24.6, "Zn": 7.5, "F": 16.3}}, "structure": {"cell": {"a": 7.896, "b": 8.343, "c": 10.281}, "sites": [["Cs", "4e", 0, 0.25, 0.5906], ["Ba", "4a", 0, 0, 0], ["Zn", "4c", 0.25, 0.25, 0.25], ["F", "4e", 0, 0.25, 0.1783], ["F", "4e", 0, 0.25, 0.8658], ["F", "16j", 0.2087, 0.0905, 0.3745]], "relaxed_in": "r²SCAN", "starting_structure": "a calculated one from the Alexandria database"}, "ground_state": {"method": "r²SCAN", "program": "our DFT code", "energy_above_hull_meV_per_atom": 31, "magnetic_order": "antiferromagnetic"}, "run_times": {"this_property": ["Our DFT code, r²SCAN single point with Bader charges (18 atoms, 5×5×5 k-mesh, spin-polarised): 36 s on 16 vCPUs (Intel Xeon)."]}}